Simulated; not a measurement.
{"material": "amorphous Hf₀.₇Ca₀.₃O₁.₇ on GaN", "family": "amorphous insulators on GaN and silicon carbide", "design": {"channel": "GaN", "host": "Hf", "guest": "Ca", "share": 0.3, "nitrogen": 0}, "what": "one periodic stack of amorphous Hf₀.₇Ca₀.₃O₁.₇ and GaN(0001), with two interfaces", "formula": "Ca12Ga120Hf28H18N120O77", "method": "Quenched from the melt with the learned potential PET-MAD, and partly relaxed in r²SCAN with the channel's inner planes held. The barriers use this stack's line-up, HSE06 edges for the channel, and dielectric-dependent PBE0 edges for the vibrating glass. The channel is two mirrored halves, whose backs are capped with hydrogen and face each other across a gap.", "check_against_measurements": {"summary": "Barriers for holes were compared with 18 photoemission values from three groups, mostly of simple oxides on GaN. A change of insulator within one group's values was 0.63 eV off, against 1.03 eV for predicting no change, but among the metal oxides alone it was hardly better than predicting no change. Barriers for electrons failed the same check (1.6 eV off, no better than no change), and oxynitrides, the interface's own dipole and the other properties are unchecked.", "properties": {"barrier for holes": {"bar": "missed, with an error in a change of 0.63 eV, where 0.5 was allowed and predicting no change gives 1.03", "least_change_taken_as_resolved": "0.65 eV"}}, "failed": {"barrier for electrons": "an error in a change of 1.63 eV, against a bar of 0.50 and 1.60 for predicting no change"}}, "known_limit": "Against 12 measured cases on GaN and SiC, ten of this method's conduction edges were within about 0.8 eV, as often high as low. MgO's was about 3 eV too low, and that of an oxide of Al and Ti 1.5 eV too high. So a change in the barrier for electrons between insulators was no better than predicting none.", "caveats": ["By our own rule, a cell is partly crystallised if its cations' strongest Bragg peak is over half a perfect crystal's. Glassy ones have 0.15 to 0.4 of it, and some lie between.", "The hybrid's gaps of these glasses can miss those of real films by about 2 eV either way. Silica's is 9.9 eV against a measured 8.9 (Afanas'ev and Stesmans, 2000), and MgO's barriers on GaN are 2.3 eV for holes and 0.1 for electrons, against a measured 1.2 and 2.8 (Supardan and colleagues, 2019)."], "against_photoemission": "This very pair wasn't compared. In the check's HfO₂ on GaN, the barrier for holes is 0.31 eV above the median of 2 series of measurements (whose values span 1.3 eV). This design may miss by another amount.", "quench_ps": 13.8, "partly_crystallised": false, "strongest_bragg_peak_of_the_cations": 0.296, "barriers_ev": {"electrons": 2.025, "holes": 1.135}, "r2scan_gap_at_one_k_point_ev": 2.26, "largest_force_left_ev_angstrom": 0.093, "structure_from_learned_potential": {"lattice_angstrom": [[9.567, 5.524, 0.0], [-9.567, 5.524, 0.0], [0.0, 0.0, 47.319]], "sites_fractional": [["Ga", 0.9946, 0.4938, 0.5921], ["Ga", 0.162, 0.8289, 0.5936], ["Ga", 0.9929, 0.9945, 0.5937], ["Ga", 0.1615, 0.328, 0.5914], ["Ga", 0.3293, 0.6618, 0.5941], ["Ga", 0.3301, 0.1643, 0.5936], ["Ga", 0.4947, 0.4922, 0.5873], ["Ga", 0.6632, 0.8295, 0.5924], ["Ga", 0.4932, 0.9931, 0.5938], ["Ga", 0.6633, 0.3267, 0.5927], ["Ga", 0.8303, 0.6606, 0.5916], ["Ga", 0.8275, 0.1591, 0.593], ["N", 0.162, 0.6613, 0.5796], ["N", 0.3286, 0.9965, 0.5802], ["N", 0.1616, 0.161, 0.5796], ["N", 0.3265, 0.4959, 0.5784], ["N", 0.4953, 0.828, 0.5799], ["N", 0.4979, 0.3249, 0.5781], ["N", 0.6645, 0.6636, 0.5785], ["N", 0.8276, 0.9953, 0.5788], ["N", 0.6614, 0.1593, 0.5794], ["N", 0.8296, 0.4939, 0.5788], ["N", 0.9961, 0.829, 0.5798], ["N", 0.9943, 0.3272, 0.5795], ["Ga", 0.1664, 0.6663, 0.5384], ["Ga", 0.333, 0.9997, 0.5386], ["Ga", 0.1661, 0.1655, 0.5382], ["Ga", 0.3314, 0.5002, 0.5374], ["Ga", 0.4994, 0.8328, 0.5385], ["Ga", 0.4999, 0.3308, 0.5373], ["Ga", 0.6675, 0.6676, 0.5374], ["Ga", 0.8328, 0.9996, 0.538], ["Ga", 0.666, 0.1653, 0.5383], ["Ga", 0.8329, 0.4991, 0.5377], ["Ga", 0.0001, 0.8333, 0.5384], ["Ga", 0.9989, 0.3324, 0.538], ["N", 0.0, 0.5, 0.5245], ["N", 0.1667, 0.8333, 0.5245], ["N", 0.0, 0.0, 0.5245], ["N", 0.1667, 0.3333, 0.5245], ["N", 0.3333, 0.6667, 0.5245], ["N", 0.3333, 0.1667, 0.5245], ["N", 0.5, 0.5, 0.5245], ["N", 0.6667, 0.8333, 0.5245], ["N", 0.5, 0.0, 0.5245], ["N", 0.6667, 0.3333, 0.5245], ["N", 0.8333, 0.6667, 0.5245], ["N", 0.8333, 0.1667, 0.5245], ["Ga", 0.0, 0.5, 0.4832], ["Ga", 0.1667, 0.8333, 0.4832], ["Ga", 0.0, 0.0, 0.4832], ["Ga", 0.1667, 0.3333, 0.4832], ["Ga", 0.3333, 0.6667, 0.4832], ["Ga", 0.3333, 0.1667, 0.4832], ["Ga", 0.5, 0.5, 0.4832], ["Ga", 0.6667, 0.8333, 0.4832], ["Ga", 0.5, 0.0, 0.4832], ["Ga", 0.6667, 0.3333, 0.4832], ["Ga", 0.8333, 0.6667, 0.4832], ["Ga", 0.8333, 0.1667, 0.4832], ["N", 0.1667, 0.6667, 0.4696], ["N", 0.3333, 1.0, 0.4696], ["N", 0.1667, 0.1667, 0.4696], ["N", 0.3333, 0.5, 0.4696], ["N", 0.5, 0.8333, 0.4696], ["N", 0.5, 0.3333, 0.4696], ["N", 0.6667, 0.6667, 0.4696], ["N", 0.8333, 1.0, 0.4696], ["N", 0.6667, 0.1667, 0.4696], ["N", 0.8333, 0.5, 0.4696], ["N", 0.0, 0.8333, 0.4696], ["N", 1.0, 0.3333, 0.4696], ["Ga", 0.1667, 0.6667, 0.4283], ["Ga", 0.3333, 1.0, 0.4283], ["Ga", 0.1667, 0.1667, 0.4283], ["Ga", 0.3333, 0.5, 0.4283], ["Ga", 0.5, 0.8333, 0.4283], ["Ga", 0.5, 0.3333, 0.4283], ["Ga", 0.6667, 0.6667, 0.4283], ["Ga", 0.8333, 1.0, 0.4283], ["Ga", 0.6667, 0.1667, 0.4283], ["Ga", 0.8333, 0.5, 0.4283], ["Ga", 0.0, 0.8333, 0.4283], ["Ga", 1.0, 0.3333, 0.4283], ["N", 0.0, 0.5, 0.4148], ["N", 0.1667, 0.8333, 0.4148], ["N", 0.0, 0.0, 0.4148], ["N", 0.1667, 0.3333, 0.4148], ["N", 0.3333, 0.6667, 0.4148], ["N", 0.3333, 0.1667, 0.4148], ["N", 0.5, 0.5, 0.4148], ["N", 0.6667, 0.8333, 0.4148], ["N", 0.5, 0.0, 0.4148], ["N", 0.6667, 0.3333, 0.4148], ["N", 0.8333, 0.6667, 0.4148], ["N", 0.8333, 0.1667, 0.4148], ["Ga", 0.0, 0.5, 0.3734], ["Ga", 0.1667, 0.8333, 0.3734], ["Ga", 0.0, 0.0, 0.3734], ["Ga", 0.1667, 0.3333, 0.3734], ["Ga", 0.3333, 0.6667, 0.3734], ["Ga", 0.3333, 0.1667, 0.3734], ["Ga", 0.5, 0.5, 0.3734], ["Ga", 0.6667, 0.8333, 0.3734], ["Ga", 0.5, 0.0, 0.3734], ["Ga", 0.6667, 0.3333, 0.3734], ["Ga", 0.8333, 0.6667, 0.3734], ["Ga", 0.8333, 0.1667, 0.3734], ["N", 0.1667, 0.6667, 0.3599], ["N", 0.3333, 1.0, 0.3599], ["N", 0.1667, 0.1667, 0.3599], ["N", 0.3333, 0.5, 0.3599], ["N", 0.5, 0.8333, 0.3599], ["N", 0.5, 0.3333, 0.3599], ["N", 0.6667, 0.6667, 0.3599], ["N", 0.8333, 1.0, 0.3599], ["N", 0.6667, 0.1667, 0.3599], ["N", 0.8333, 0.5, 0.3599], ["N", 0.0, 0.8333, 0.3599], ["N", 1.0, 0.3333, 0.3599], ["H", 0.3333, 1.0, 0.3383], ["H", 0.1667, 0.1667, 0.3383], ["H", 0.3333, 0.5, 0.3383], ["H", 0.5, 0.8333, 0.3383], ["H", 0.6667, 0.6667, 0.3383], ["H", 0.6667, 0.1667, 0.3383], ["H", 0.8333, 0.5, 0.3383], ["H", 0.0, 0.8333, 0.3383], ["H", 1.0, 0.3333, 0.3383], ["Ga", 0.0066, 0.5009, 0.0006], ["Ga", 0.1696, 0.8386, 0.0013], ["Ga", 0.999, 0.002, 0.0005], ["Ga", 0.1719, 0.332, 0.0008], ["Ga", 0.3311, 0.6676, 0.0006], ["Ga", 0.334, 0.165, 0.9995], ["Ga", 0.5004, 0.5093, 0.0002], ["Ga", 0.6676, 0.84, 0.9996], ["Ga", 0.5033, 0.0064, 0.001], ["Ga", 0.6651, 0.3405, 0.9996], ["Ga", 0.8369, 0.6706, 0.9999], ["Ga", 0.8353, 0.1721, 0.9992], ["N", 0.1679, 0.6707, 0.0138], ["N", 0.3362, 0.003, 0.0145], ["N", 0.1683, 0.1653, 0.0138], ["N", 0.3333, 0.5029, 0.0142], ["N", 0.4984, 0.8352, 0.0135], ["N", 0.4968, 0.3381, 0.0128], ["N", 0.6712, 0.6736, 0.0132], ["N", 0.8328, 0.0045, 0.0134], ["N", 0.6695, 0.1754, 0.0134], ["N", 0.8383, 0.5037, 0.0129], ["N", 0.0006, 0.835, 0.014], ["N", 0.0043, 0.3325, 0.0137], ["Ga", 0.167, 0.6672, 0.0551], ["Ga", 0.3339, 0.0006, 0.0553], ["Ga", 0.1671, 0.1664, 0.0549], ["Ga", 0.3333, 0.5002, 0.0552], ["Ga", 0.4998, 0.8335, 0.0548], ["Ga", 0.4993, 0.3337, 0.0544], ["Ga", 0.6677, 0.668, 0.0547], ["Ga", 0.8332, 0.0007, 0.0546], ["Ga", 0.6675, 0.1682, 0.0547], ["Ga", 0.8341, 0.5005, 0.0545], ["Ga", 0.9999, 0.8334, 0.055], ["Ga", 0.0003, 0.3326, 0.0548], ["N", 0.0, 0.5, 0.0684], ["N", 0.1667, 0.8333, 0.0684], ["N", 0.0, 0.0, 0.0684], ["N", 0.1667, 0.3333, 0.0684], ["N", 0.3333, 0.6667, 0.0684], ["N", 0.3333, 0.1667, 0.0684], ["N", 0.5, 0.5, 0.0684], ["N", 0.6667, 0.8333, 0.0684], ["N", 0.5, 0.0, 0.0684], ["N", 0.6667, 0.3333, 0.0684], ["N", 0.8333, 0.6667, 0.0684], ["N", 0.8333, 0.1667, 0.0684], ["Ga", 0.0, 0.5, 0.1098], ["Ga", 0.1667, 0.8333, 0.1098], ["Ga", 0.0, 0.0, 0.1098], ["Ga", 0.1667, 0.3333, 0.1098], ["Ga", 0.3333, 0.6667, 0.1098], ["Ga", 0.3333, 0.1667, 0.1098], ["Ga", 0.5, 0.5, 0.1098], ["Ga", 0.6667, 0.8333, 0.1098], ["Ga", 0.5, 0.0, 0.1098], ["Ga", 0.6667, 0.3333, 0.1098], ["Ga", 0.8333, 0.6667, 0.1098], ["Ga", 0.8333, 0.1667, 0.1098], ["N", 0.1667, 0.6667, 0.1233], ["N", 0.3333, 1.0, 0.1233], ["N", 0.1667, 0.1667, 0.1233], ["N", 0.3333, 0.5, 0.1233], ["N", 0.5, 0.8333, 0.1233], ["N", 0.5, 0.3333, 0.1233], ["N", 0.6667, 0.6667, 0.1233], ["N", 0.8333, 1.0, 0.1233], ["N", 0.6667, 0.1667, 0.1233], ["N", 0.8333, 0.5, 0.1233], ["N", 0.0, 0.8333, 0.1233], ["N", 1.0, 0.3333, 0.1233], ["Ga", 0.1667, 0.6667, 0.1647], ["Ga", 0.3333, 1.0, 0.1647], ["Ga", 0.1667, 0.1667, 0.1647], ["Ga", 0.3333, 0.5, 0.1647], ["Ga", 0.5, 0.8333, 0.1647], ["Ga", 0.5, 0.3333, 0.1647], ["Ga", 0.6667, 0.6667, 0.1647], ["Ga", 0.8333, 1.0, 0.1647], ["Ga", 0.6667, 0.1667, 0.1647], ["Ga", 0.8333, 0.5, 0.1647], ["Ga", 0.0, 0.8333, 0.1647], ["Ga", 1.0, 0.3333, 0.1647], ["N", 0.0, 0.5, 0.1782], ["N", 0.1667, 0.8333, 0.1782], ["N", 0.0, 0.0, 0.1782], ["N", 0.1667, 0.3333, 0.1782], ["N", 0.3333, 0.6667, 0.1782], ["N", 0.3333, 0.1667, 0.1782], ["N", 0.5, 0.5, 0.1782], ["N", 0.6667, 0.8333, 0.1782], ["N", 0.5, 0.0, 0.1782], ["N", 0.6667, 0.3333, 0.1782], ["N", 0.8333, 0.6667, 0.1782], ["N", 0.8333, 0.1667, 0.1782], ["Ga", 0.0, 0.5, 0.2195], ["Ga", 0.1667, 0.8333, 0.2195], ["Ga", 0.0, 0.0, 0.2195], ["Ga", 0.1667, 0.3333, 0.2195], ["Ga", 0.3333, 0.6667, 0.2195], ["Ga", 0.3333, 0.1667, 0.2195], ["Ga", 0.5, 0.5, 0.2195], ["Ga", 0.6667, 0.8333, 0.2195], ["Ga", 0.5, 0.0, 0.2195], ["Ga", 0.6667, 0.3333, 0.2195], ["Ga", 0.8333, 0.6667, 0.2195], ["Ga", 0.8333, 0.1667, 0.2195], ["N", 0.1667, 0.6667, 0.2331], ["N", 0.3333, 1.0, 0.2331], ["N", 0.1667, 0.1667, 0.2331], ["N", 0.3333, 0.5, 0.2331], ["N", 0.5, 0.8333, 0.2331], ["N", 0.5, 0.3333, 0.2331], ["N", 0.6667, 0.6667, 0.2331], ["N", 0.8333, 1.0, 0.2331], ["N", 0.6667, 0.1667, 0.2331], ["N", 0.8333, 0.5, 0.2331], ["N", 0.0, 0.8333, 0.2331], ["N", 1.0, 0.3333, 0.2331], ["H", 0.3333, 1.0, 0.2546], ["H", 0.1667, 0.1667, 0.2546], ["H", 0.3333, 0.5, 0.2546], ["H", 0.5, 0.8333, 0.2546], ["H", 0.6667, 0.6667, 0.2546], ["H", 0.6667, 0.1667, 0.2546], ["H", 0.8333, 0.5, 0.2546], ["H", 0.0, 0.8333, 0.2546], ["H", 1.0, 0.3333, 0.2546], ["O", 0.4856, 0.6628, 0.731], ["O", 0.1116, 0.7791, 0.8556], ["Hf", 0.3216, 0.3413, 0.6529], ["O", 0.9355, 0.9213, 0.8555], ["Hf", 0.2673, 0.2282, 0.9308], ["O", 0.0692, 0.7139, 0.735], ["O", 0.4531, 0.0759, 0.8147], ["Ca", 0.4867, 0.7895, 0.6704], ["O", 0.6815, 0.318, 0.6316], ["O", 0.2866, 0.4253, 0.8563], ["Hf", 0.4549, 0.503, 0.8807], ["O", 0.9764, 0.6415, 0.6796], ["O", 0.9042, 0.7932, 0.9014], ["O", 0.5102, 0.1601, 0.6819], ["Hf", 0.5924, 0.2894, 0.8893], ["O", 0.3183, 0.6623, 0.6328], ["O", 0.4684, 0.3694, 0.7299], ["O", 0.6823, 0.0081, 0.6796], ["O", 0.1726, 0.8542, 0.9622], ["Ca", 0.8193, 0.167, 0.7196], ["Ca", 0.7643, 0.1691, 0.8365], ["O", 0.1596, 0.3086, 0.9096], ["O", 0.1714, 0.8357, 0.9097], ["Hf", 0.0907, 0.9228, 0.878], ["Hf", 0.5293, 0.795, 0.8287], ["O", 0.4367, 0.6257, 0.8028], ["Ca", 0.206, 0.459, 0.8128], ["O", 0.6433, 0.8612, 0.961], ["O", 0.6781, 0.1893, 0.9118], ["Hf", 0.9976, 0.3147, 0.6581], ["O", 0.3718, 0.8127, 0.8424], ["O", 0.7508, 0.9652, 0.9062], ["O", 0.3419, 0.8281, 0.7516], ["O", 0.2263, 0.2705, 0.7991], ["Hf", 0.4631, 0.1857, 0.7224], ["O", 0.4038, 0.1201, 0.9047], ["O", 0.5085, 0.0259, 0.9622], ["Hf", 0.1627, 0.6638, 0.6548], ["O", 0.2899, 0.7837, 0.684], ["O", 0.7301, 0.3228, 0.8595], ["Hf", 0.8302, 0.9541, 0.6619], ["O", 0.2506, 0.2299, 0.6869], ["O", 0.3272, 0.1845, 0.6323], ["O", 0.4551, 0.8687, 0.9194], ["Hf", 0.6589, 0.5343, 0.9384], ["O", 0.262, 0.0314, 0.7131], ["Ca", 0.1868, 0.6172, 0.7207], ["O", 0.8211, 0.1784, 0.9605], ["O", 0.9859, 0.4825, 0.6325], ["Hf", 0.5731, 0.5621, 0.7127], ["O", 0.9633, 0.1471, 0.6816], ["Hf", 0.6727, 0.0388, 0.9353], ["Hf", 0.2053, 0.9062, 0.7522], ["Ca", 0.3944, 0.255, 0.823], ["O", 0.3307, 0.1419, 0.9604], ["O", 0.2222, 0.0541, 0.8456], ["O", 0.5517, 0.8892, 0.7892], ["Hf", 0.0111, 0.8534, 0.9398], ["O", 0.0336, 0.4835, 0.9628], ["O", 0.615, 0.664, 0.9101], ["Ca", 0.25, 0.7124, 0.8831], ["O", 0.5206, 0.5636, 0.9619], ["O", 0.99, 0.226, 0.8444], ["O", 0.1592, 0.8772, 0.7931], ["Hf", 0.1698, 0.4667, 0.9375], ["O", 0.9614, 0.9095, 0.6864], ["O", 0.4818, 0.4766, 0.6257], ["O", 0.1618, 0.818, 0.6322], ["O", 0.9568, 0.9807, 0.6309], ["Hf", 0.3471, 0.9741, 0.9342], ["O", 0.9937, 0.9889, 0.9623], ["Hf", 0.266, 0.913, 0.8274], ["O", 0.3859, 0.1025, 0.7614], ["Hf", 0.8178, 0.4812, 0.6585], ["O", 0.7352, 0.1904, 0.7911], ["O", 0.7047, 0.942, 0.8458], ["O", 0.6145, 0.1473, 0.7364], ["O", 0.1017, 0.5201, 0.8513], ["O", 0.3189, 0.6412, 0.9609], ["Ca", 0.2946, 0.0038, 0.6629], ["O", 0.0427, 0.1924, 0.7355], ["Ca", 0.9175, 0.5367, 0.8699], ["O", 0.3361, 0.5802, 0.9074], ["Ca", 0.8401, 0.3737, 0.937], ["O", 0.4936, 0.997, 0.633], ["O", 0.1567, 0.3293, 0.6318], ["Hf", 0.5528, 0.0703, 0.778], ["O", 0.5749, 0.6805, 0.8577], ["Hf", 0.4923, 0.7135, 0.9364], ["O", 0.8413, 0.6815, 0.959], ["O", 0.2312, 0.5302, 0.7629], ["Ca", 0.0446, 0.0841, 0.8207], ["Hf", 0.6337, 0.6227, 0.6496], ["O", 0.6723, 0.5022, 0.6788], ["O", 0.459, 0.3835, 0.916], ["Hf", 0.4161, 0.7055, 0.7656], ["Hf", 0.6446, 0.1421, 0.6567], ["O", 0.1304, 0.0445, 0.9137], ["O", 0.1261, 0.4826, 0.6798], ["O", 0.8261, 0.315, 0.6783], ["O", 0.7981, 0.62, 0.6303], ["Hf", 0.0969, 0.3649, 0.8731], ["O", 0.2072, 0.3317, 0.9616], ["O", 0.4486, 0.5266, 0.6756], ["O", 0.667, 0.3888, 0.962], ["O", 0.6882, 0.7579, 0.6825], ["Hf", 0.7578, 0.8416, 0.8787], ["Hf", 0.9359, 0.7469, 0.7133], ["O", 0.7563, 0.6385, 0.7309], ["O", 0.0343, 0.4595, 0.9055], ["O", 0.6607, 0.8089, 0.632], ["O", 0.827, 0.1573, 0.6327], ["Hf", 0.0883, 0.0848, 0.7093], ["Ca", 0.2529, 0.3366, 0.7551], ["O", 0.509, 0.3766, 0.8616], ["O", 0.7417, 0.4735, 0.9065], ["O", 0.031, 0.924, 0.7392]]}, "structure_after_r2scan": {"lattice_angstrom": [[9.567, 5.524, 0.0], [-9.567, 5.524, 0.0], [0.0, 0.0, 47.319]], "sites_fractional": [["Ga", 0.9979, 0.4972, 0.5922], ["Ga", 0.1648, 0.8321, 0.5938], ["Ga", 0.9957, 0.9975, 0.5937], ["Ga", 0.1645, 0.3308, 0.5918], ["Ga", 0.3319, 0.6646, 0.5939], ["Ga", 0.3328, 0.1676, 0.5941], ["Ga", 0.4977, 0.4952, 0.5876], ["Ga", 0.6661, 0.8326, 0.5924], ["Ga", 0.4965, 0.996, 0.5941], ["Ga", 0.6665, 0.3298, 0.5928], ["Ga", 0.833, 0.6633, 0.5917], ["Ga", 0.831, 0.1626, 0.5932], ["N", 0.1647, 0.6645, 0.5796], ["N", 0.3318, 0.9999, 0.5805], ["N", 0.1645, 0.164, 0.5797], ["N", 0.3293, 0.4982, 0.5785], ["N", 0.4981, 0.8309, 0.5799], ["N", 0.5006, 0.3278, 0.5784], ["N", 0.6672, 0.6663, 0.5785], ["N", 0.8304, 0.9983, 0.5789], ["N", 0.6644, 0.1621, 0.5797], ["N", 0.8324, 0.4966, 0.5789], ["N", 0.9986, 0.8317, 0.5798], ["N", 0.9978, 0.3305, 0.5796], ["Ga", 0.1666, 0.6667, 0.5384], ["Ga", 0.3333, 0.0002, 0.5388], ["Ga", 0.1665, 0.1659, 0.5384], ["Ga", 0.3317, 0.5003, 0.5375], ["Ga", 0.4997, 0.8333, 0.5385], ["Ga", 0.5001, 0.331, 0.5375], ["Ga", 0.6678, 0.6679, 0.5375], ["Ga", 0.8331, 0.0, 0.5381], ["Ga", 0.6662, 0.1656, 0.5385], ["Ga", 0.8331, 0.4993, 0.5378], ["Ga", 0.0003, 0.8336, 0.5384], ["Ga", 0.9994, 0.3327, 0.5381], ["N", 0.0, 0.5, 0.5245], ["N", 0.1667, 0.8333, 0.5245], ["N", 0.0, 0.0, 0.5245], ["N", 0.1667, 0.3333, 0.5245], ["N", 0.3333, 0.6667, 0.5245], ["N", 0.3333, 0.1667, 0.5245], ["N", 0.5, 0.5, 0.5245], ["N", 0.6667, 0.8333, 0.5245], ["N", 0.5, 0.0, 0.5245], ["N", 0.6667, 0.3333, 0.5245], ["N", 0.8333, 0.6667, 0.5245], ["N", 0.8333, 0.1667, 0.5245], ["Ga", 0.0, 0.5, 0.4832], ["Ga", 0.1667, 0.8333, 0.4832], ["Ga", 0.0, 0.0, 0.4832], ["Ga", 0.1667, 0.3333, 0.4832], ["Ga", 0.3333, 0.6667, 0.4832], ["Ga", 0.3333, 0.1667, 0.4832], ["Ga", 0.5, 0.5, 0.4832], ["Ga", 0.6667, 0.8333, 0.4832], ["Ga", 0.5, 0.0, 0.4832], ["Ga", 0.6667, 0.3333, 0.4832], ["Ga", 0.8333, 0.6667, 0.4832], ["Ga", 0.8333, 0.1667, 0.4832], ["N", 0.1667, 0.6667, 0.4696], ["N", 0.3333, 1.0, 0.4696], ["N", 0.1667, 0.1667, 0.4696], ["N", 0.3333, 0.5, 0.4696], ["N", 0.5, 0.8333, 0.4696], ["N", 0.5, 0.3333, 0.4696], ["N", 0.6667, 0.6667, 0.4696], ["N", 0.8333, 1.0, 0.4696], ["N", 0.6667, 0.1667, 0.4696], ["N", 0.8333, 0.5, 0.4696], ["N", 0.0, 0.8333, 0.4696], ["N", 1.0, 0.3333, 0.4696], ["Ga", 0.1667, 0.6667, 0.4283], ["Ga", 0.3333, 1.0, 0.4283], ["Ga", 0.1667, 0.1667, 0.4283], ["Ga", 0.3333, 0.5, 0.4283], ["Ga", 0.5, 0.8333, 0.4283], ["Ga", 0.5, 0.3333, 0.4283], ["Ga", 0.6667, 0.6667, 0.4283], ["Ga", 0.8333, 1.0, 0.4283], ["Ga", 0.6667, 0.1667, 0.4283], ["Ga", 0.8333, 0.5, 0.4283], ["Ga", 0.0, 0.8333, 0.4283], ["Ga", 1.0, 0.3333, 0.4283], ["N", 0.0, 0.5, 0.4148], ["N", 0.1667, 0.8333, 0.4148], ["N", 0.0, 0.0, 0.4148], ["N", 0.1667, 0.3333, 0.4148], ["N", 0.3333, 0.6667, 0.4148], ["N", 0.3333, 0.1667, 0.4148], ["N", 0.5, 0.5, 0.4148], ["N", 0.6667, 0.8333, 0.4148], ["N", 0.5, 0.0, 0.4148], ["N", 0.6667, 0.3333, 0.4148], ["N", 0.8333, 0.6667, 0.4148], ["N", 0.8333, 0.1667, 0.4148], ["Ga", 0.0, 0.5, 0.3734], ["Ga", 0.1667, 0.8333, 0.3734], ["Ga", 0.0, 0.0, 0.3734], ["Ga", 0.1667, 0.3333, 0.3734], ["Ga", 0.3333, 0.6667, 0.3734], ["Ga", 0.3333, 0.1667, 0.3734], ["Ga", 0.5, 0.5, 0.3734], ["Ga", 0.6667, 0.8333, 0.3734], ["Ga", 0.5, 0.0, 0.3734], ["Ga", 0.6667, 0.3333, 0.3734], ["Ga", 0.8333, 0.6667, 0.3734], ["Ga", 0.8333, 0.1667, 0.3734], ["N", 0.1667, 0.6667, 0.3599], ["N", 0.3333, 1.0, 0.3599], ["N", 0.1667, 0.1667, 0.3599], ["N", 0.3333, 0.5, 0.3599], ["N", 0.5, 0.8333, 0.3599], ["N", 0.5, 0.3333, 0.3599], ["N", 0.6667, 0.6667, 0.3599], ["N", 0.8333, 1.0, 0.3599], ["N", 0.6667, 0.1667, 0.3599], ["N", 0.8333, 0.5, 0.3599], ["N", 0.0, 0.8333, 0.3599], ["N", 1.0, 0.3333, 0.3599], ["H", 0.3333, 1.0, 0.3383], ["H", 0.1667, 0.1667, 0.3383], ["H", 0.3333, 0.5, 0.3383], ["H", 0.5, 0.8333, 0.3383], ["H", 0.6667, 0.6667, 0.3383], ["H", 0.6667, 0.1667, 0.3383], ["H", 0.8333, 0.5, 0.3383], ["H", 0.0, 0.8333, 0.3383], ["H", 1.0, 0.3333, 0.3383], ["Ga", 0.0077, 0.5, 0.0002], ["Ga", 0.1702, 0.8384, 0.0013], ["Ga", 0.9986, 0.0009, 0.0007], ["Ga", 0.1726, 0.3308, 0.0001], ["Ga", 0.332, 0.6666, 0.0005], ["Ga", 0.3338, 0.1647, 0.9997], ["Ga", 0.5014, 0.5088, 0.9999], ["Ga", 0.6678, 0.8396, 0.9997], ["Ga", 0.5034, 0.0057, 0.0014], ["Ga", 0.6657, 0.3402, 0.9994], ["Ga", 0.8383, 0.6704, 0.9999], ["Ga", 0.8354, 0.1715, 0.9995], ["N", 0.1687, 0.6702, 0.0136], ["N", 0.3364, 0.0028, 0.0147], ["N", 0.1683, 0.1647, 0.0138], ["N", 0.334, 0.5018, 0.014], ["N", 0.4986, 0.8344, 0.0137], ["N", 0.4978, 0.338, 0.0127], ["N", 0.6722, 0.6733, 0.0131], ["N", 0.8328, 0.004, 0.0136], ["N", 0.6699, 0.1752, 0.0136], ["N", 0.8395, 0.5032, 0.0127], ["N", 0.0016, 0.8346, 0.0142], ["N", 0.0055, 0.332, 0.0136], ["Ga", 0.167, 0.6671, 0.0549], ["Ga", 0.3338, 0.0006, 0.0553], ["Ga", 0.1671, 0.1665, 0.0548], ["Ga", 0.3333, 0.4999, 0.055], ["Ga", 0.4996, 0.8333, 0.0548], ["Ga", 0.4994, 0.3338, 0.0543], ["Ga", 0.6677, 0.6679, 0.0545], ["Ga", 0.8331, 0.0007, 0.0547], ["Ga", 0.6675, 0.1683, 0.0546], ["Ga", 0.8343, 0.5005, 0.0543], ["Ga", 0.9999, 0.8332, 0.055], ["Ga", 0.0007, 0.3326, 0.0547], ["N", 0.0, 0.5, 0.0684], ["N", 0.1667, 0.8333, 0.0684], ["N", 0.0, 0.0, 0.0684], ["N", 0.1667, 0.3333, 0.0684], ["N", 0.3333, 0.6667, 0.0684], ["N", 0.3333, 0.1667, 0.0684], ["N", 0.5, 0.5, 0.0684], ["N", 0.6667, 0.8333, 0.0684], ["N", 0.5, 0.0, 0.0684], ["N", 0.6667, 0.3333, 0.0684], ["N", 0.8333, 0.6667, 0.0684], ["N", 0.8333, 0.1667, 0.0684], ["Ga", 0.0, 0.5, 0.1098], ["Ga", 0.1667, 0.8333, 0.1098], ["Ga", 0.0, 0.0, 0.1098], ["Ga", 0.1667, 0.3333, 0.1098], ["Ga", 0.3333, 0.6667, 0.1098], ["Ga", 0.3333, 0.1667, 0.1098], ["Ga", 0.5, 0.5, 0.1098], ["Ga", 0.6667, 0.8333, 0.1098], ["Ga", 0.5, 0.0, 0.1098], ["Ga", 0.6667, 0.3333, 0.1098], ["Ga", 0.8333, 0.6667, 0.1098], ["Ga", 0.8333, 0.1667, 0.1098], ["N", 0.1667, 0.6667, 0.1233], ["N", 0.3333, 1.0, 0.1233], ["N", 0.1667, 0.1667, 0.1233], ["N", 0.3333, 0.5, 0.1233], ["N", 0.5, 0.8333, 0.1233], ["N", 0.5, 0.3333, 0.1233], ["N", 0.6667, 0.6667, 0.1233], ["N", 0.8333, 1.0, 0.1233], ["N", 0.6667, 0.1667, 0.1233], ["N", 0.8333, 0.5, 0.1233], ["N", 0.0, 0.8333, 0.1233], ["N", 1.0, 0.3333, 0.1233], ["Ga", 0.1667, 0.6667, 0.1647], ["Ga", 0.3333, 1.0, 0.1647], ["Ga", 0.1667, 0.1667, 0.1647], ["Ga", 0.3333, 0.5, 0.1647], ["Ga", 0.5, 0.8333, 0.1647], ["Ga", 0.5, 0.3333, 0.1647], ["Ga", 0.6667, 0.6667, 0.1647], ["Ga", 0.8333, 1.0, 0.1647], ["Ga", 0.6667, 0.1667, 0.1647], ["Ga", 0.8333, 0.5, 0.1647], ["Ga", 0.0, 0.8333, 0.1647], ["Ga", 1.0, 0.3333, 0.1647], ["N", 0.0, 0.5, 0.1782], ["N", 0.1667, 0.8333, 0.1782], ["N", 0.0, 0.0, 0.1782], ["N", 0.1667, 0.3333, 0.1782], ["N", 0.3333, 0.6667, 0.1782], ["N", 0.3333, 0.1667, 0.1782], ["N", 0.5, 0.5, 0.1782], ["N", 0.6667, 0.8333, 0.1782], ["N", 0.5, 0.0, 0.1782], ["N", 0.6667, 0.3333, 0.1782], ["N", 0.8333, 0.6667, 0.1782], ["N", 0.8333, 0.1667, 0.1782], ["Ga", 0.0, 0.5, 0.2195], ["Ga", 0.1667, 0.8333, 0.2195], ["Ga", 0.0, 0.0, 0.2195], ["Ga", 0.1667, 0.3333, 0.2195], ["Ga", 0.3333, 0.6667, 0.2195], ["Ga", 0.3333, 0.1667, 0.2195], ["Ga", 0.5, 0.5, 0.2195], ["Ga", 0.6667, 0.8333, 0.2195], ["Ga", 0.5, 0.0, 0.2195], ["Ga", 0.6667, 0.3333, 0.2195], ["Ga", 0.8333, 0.6667, 0.2195], ["Ga", 0.8333, 0.1667, 0.2195], ["N", 0.1667, 0.6667, 0.2331], ["N", 0.3333, 1.0, 0.2331], ["N", 0.1667, 0.1667, 0.2331], ["N", 0.3333, 0.5, 0.2331], ["N", 0.5, 0.8333, 0.2331], ["N", 0.5, 0.3333, 0.2331], ["N", 0.6667, 0.6667, 0.2331], ["N", 0.8333, 1.0, 0.2331], ["N", 0.6667, 0.1667, 0.2331], ["N", 0.8333, 0.5, 0.2331], ["N", 0.0, 0.8333, 0.2331], ["N", 1.0, 0.3333, 0.2331], ["H", 0.3333, 1.0, 0.2546], ["H", 0.1667, 0.1667, 0.2546], ["H", 0.3333, 0.5, 0.2546], ["H", 0.5, 0.8333, 0.2546], ["H", 0.6667, 0.6667, 0.2546], ["H", 0.6667, 0.1667, 0.2546], ["H", 0.8333, 0.5, 0.2546], ["H", 0.0, 0.8333, 0.2546], ["H", 1.0, 0.3333, 0.2546], ["O", 0.5025, 0.672, 0.7327], ["O", 0.1151, 0.7831, 0.8555], ["Hf", 0.3296, 0.3503, 0.6532], ["O", 0.9398, 0.9294, 0.8555], ["Hf", 0.278, 0.2269, 0.9288], ["O", 0.0837, 0.7267, 0.7348], ["O", 0.4576, 0.0787, 0.8148], ["Ca", 0.4958, 0.8023, 0.6682], ["O", 0.6882, 0.3245, 0.6316], ["O", 0.2928, 0.4355, 0.8553], ["Hf", 0.4581, 0.5073, 0.8803], ["O", 0.9854, 0.6477, 0.6797], ["O", 0.9056, 0.7928, 0.901], ["O", 0.5181, 0.1664, 0.6819], ["Hf", 0.5935, 0.2946, 0.8898], ["O", 0.3228, 0.6668, 0.6325], ["O", 0.4841, 0.3815, 0.7301], ["O", 0.691, 0.0163, 0.6794], ["O", 0.1745, 0.8558, 0.9623], ["Ca", 0.8271, 0.1773, 0.72], ["Ca", 0.769, 0.1744, 0.8362], ["O", 0.1798, 0.3159, 0.9077], ["O", 0.1751, 0.8395, 0.9097], ["Hf", 0.0922, 0.9257, 0.8777], ["Hf", 0.5352, 0.8013, 0.8293], ["O", 0.4399, 0.6319, 0.8032], ["Ca", 0.2096, 0.4654, 0.8124], ["O", 0.6418, 0.8619, 0.9615], ["O", 0.667, 0.1862, 0.9131], ["Hf", 0.0042, 0.3217, 0.6582], ["O", 0.3765, 0.8173, 0.8428], ["O", 0.7531, 0.9665, 0.9071], ["O", 0.3576, 0.8451, 0.7532], ["O", 0.2331, 0.2777, 0.7986], ["Hf", 0.4733, 0.1956, 0.7224], ["O", 0.3954, 0.1304, 0.9065], ["O", 0.5067, 0.0243, 0.9629], ["Hf", 0.1689, 0.6697, 0.6548], ["O", 0.2986, 0.7915, 0.6836], ["O", 0.732, 0.3237, 0.8604], ["Hf", 0.84, 0.9623, 0.6622], ["O", 0.2612, 0.2466, 0.6881], ["O", 0.3326, 0.1913, 0.6328], ["O", 0.4558, 0.8707, 0.9198], ["Hf", 0.6656, 0.5389, 0.9381], ["O", 0.2718, 0.0426, 0.713], ["Ca", 0.1968, 0.6254, 0.7204], ["O", 0.8191, 0.178, 0.9609], ["O", 0.9932, 0.4892, 0.6325], ["Hf", 0.5874, 0.5733, 0.713], ["O", 0.9713, 0.1557, 0.6821], ["Hf", 0.6717, 0.0388, 0.9356], ["Hf", 0.2155, 0.9181, 0.7525], ["Ca", 0.4008, 0.2604, 0.8222], ["O", 0.3286, 0.1416, 0.9608], ["O", 0.2279, 0.059, 0.8458], ["O", 0.5649, 0.8971, 0.7901], ["Hf", 0.013, 0.8556, 0.9394], ["O", 0.037, 0.4809, 0.9626], ["O", 0.6194, 0.6686, 0.9101], ["Ca", 0.2538, 0.7163, 0.8831], ["O", 0.5242, 0.5644, 0.9618], ["O", 0.9964, 0.2308, 0.8434], ["O", 0.1653, 0.8858, 0.7931], ["Hf", 0.1744, 0.4641, 0.9372], ["O", 0.9734, 0.9204, 0.6864], ["O", 0.4885, 0.4842, 0.626], ["O", 0.1681, 0.8237, 0.6323], ["O", 0.9651, 0.9883, 0.6311], ["Hf", 0.3479, 0.9757, 0.9346], ["O", 0.9873, 0.9824, 0.9629], ["Hf", 0.2706, 0.9177, 0.8276], ["O", 0.3947, 0.1154, 0.7617], ["Hf", 0.8251, 0.489, 0.6586], ["O", 0.7381, 0.196, 0.7908], ["O", 0.7068, 0.9485, 0.8473], ["O", 0.6216, 0.1539, 0.7362], ["O", 0.104, 0.523, 0.8516], ["O", 0.3212, 0.6392, 0.961], ["Ca", 0.3028, 0.0094, 0.6631], ["O", 0.0529, 0.2029, 0.7359], ["Ca", 0.9195, 0.5386, 0.8695], ["O", 0.3402, 0.5837, 0.9073], ["Ca", 0.8431, 0.3734, 0.9366], ["O", 0.5007, 0.0003, 0.6333], ["O", 0.1635, 0.3359, 0.6322], ["Hf", 0.5568, 0.0738, 0.7778], ["O", 0.5812, 0.6845, 0.8576], ["Hf", 0.4946, 0.7142, 0.9364], ["O", 0.8464, 0.6822, 0.9593], ["O", 0.2416, 0.5426, 0.7623], ["Ca", 0.0509, 0.0893, 0.82], ["Hf", 0.6411, 0.6304, 0.6498], ["O", 0.6809, 0.5101, 0.6789], ["O", 0.4725, 0.3915, 0.9155], ["Hf", 0.4274, 0.716, 0.7662], ["Hf", 0.652, 0.1497, 0.6567], ["O", 0.1265, 0.0433, 0.9141], ["O", 0.1331, 0.4889, 0.6799], ["O", 0.8326, 0.3221, 0.6784], ["O", 0.8052, 0.6265, 0.6305], ["Hf", 0.1026, 0.3677, 0.8724], ["O", 0.2094, 0.3293, 0.961], ["O", 0.4595, 0.537, 0.6761], ["O", 0.6699, 0.3916, 0.9619], ["O", 0.6996, 0.7668, 0.6826], ["Hf", 0.7611, 0.8456, 0.879], ["Hf", 0.9498, 0.7586, 0.7131], ["O", 0.7714, 0.6491, 0.731], ["O", 0.0352, 0.4511, 0.9057], ["O", 0.6674, 0.8158, 0.6319], ["O", 0.8349, 0.1653, 0.6327], ["Hf", 0.0981, 0.0959, 0.7096], ["Ca", 0.2664, 0.3501, 0.7548], ["O", 0.5104, 0.3789, 0.8613], ["O", 0.7488, 0.4759, 0.9066], ["O", 0.0411, 0.9343, 0.7394]]}, "definitions": "The barrier for holes is the channel's valence edge less the insulator's, and that for electrons is the insulator's conduction edge less the channel's. By our own rule, the glass's valence edge passes over one filled level for every 20 anions, which in oxides usually puts it 0.2 to 0.7 eV under the highest, and with nitrogen can put it further. Its conduction edge passes over up to as many empty levels that are spread over fewer than ten atoms.", "run_times": ["r²SCAN and HSE06 on the channel's crystal (4 atoms): 11 s on 16 vCPUs (Intel Xeon).", "melt, quench and vibrations of the glass with PET-MAD, 6 runs (100 atoms): 1,491 to 6,026 s each on 4 vCPUs (AMD EPYC).", "r²SCAN relaxation of the glass in the DFT code, 6 runs (100 atoms): 121 to 696 s each on 16 vCPUs (AMD EPYC).", "levels of the glass in the DFT code, once with HSE06 and twice with dielectric-dependent PBE0, 6 runs (100 atoms): 595 to 1,280 s each on 16 vCPUs (AMD EPYC, Intel Xeon).", "melt and quench of the insulator on the channel with PET-MAD, 10 runs (285 atoms): 694 to 2,800 s each on 16 vCPUs (AMD EPYC, Intel Xeon).", "r²SCAN relaxation of the stack in the DFT code, 10 runs (375 atoms): 449 to 1,456 s each on 16 vCPUs (AMD EPYC, Intel Xeon)."]}